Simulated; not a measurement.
{"formula": "Ga2Te3", "space_group": "Cc", "property": "large polarons", "method": {"name": "r²SCAN+rVV10, by Fröhlich's model and Feynman's solution of it, from the band masses, the Born charges and the vibrations at Γ, with the response to a field in r²SCAN", "program": "dft", "known_error": "In our tests on six simple semiconductors and halides, the electrons' coupling lay within 20% of the value that follows from measurements in five (listed by Devreese, arXiv:cond-mat/0004497) and was half of it in CuCl (whose measured phonon we took from memory), and holes, edges of d or f bands and compounds of Pb, Bi or Po weren't tested."}, "notes": ["Spin–orbit coupling is left out. Where an edge is made of the levels of Te, other than s levels, it can change that carrier's mass severalfold, and the other values change with the mass.", "Masses are in electron masses, at the polar phonons' energy from each band edge, and α is the Fröhlich coupling. The model leaves out short-range forces, which can trap a carrier whatever its α.", "Here k is in the reciprocal vectors of the cell that is given.", "The remaining notes are on the crystal's structure and ground state.", "Without spin–orbit coupling, a narrow gap in r²SCAN+rVV10 of a compound of Sb, Te, Hg or Tl can be too wide as well as too narrow.", "With spin–orbit coupling a gap in r²SCAN+rVV10 is usually too narrow, so it needn't be nearer the real one than the gap without."], "caution": "Some of these results are doubtful; see the notes after them.", "values": {"electron_frohlich_coupling": 0.35, "electron_polaron_binding_meV": 6.7, "electron_polaron_mass_m_e": 0.27, "hole_frohlich_coupling": 0.408, "hole_polaron_binding_meV": 8.2, "hole_polaron_mass_m_e": 0.34, "mean_longitudinal_polar_phonon_meV": 19}, "structure": {"cell": {"a": 7.23, "b": 12.638, "c": 7.208, "beta": 108.8}, "sites": [["Ga", "4a", 0, 0.0863, 0], ["Ga", "4a", 0.0283, 0.2499, 0.5036], ["Te", "4a", 0.1275, 0.4179, 0.3589], ["Te", "4a", 0.1384, 0.2635, 0.892], ["Te", "4a", 0.1697, 0.0774, 0.3874]], "relaxed_in": "r²SCAN+rVV10", "starting_structure": "a calculated one from the Materials Project"}, "ground_state": {"method": "r²SCAN+rVV10", "program": "dft", "energy_above_hull_meV_per_atom": 0, "magnetic_order": "none"}, "notes_on_the_results": {"notes": ["ε∞ is 9.95 and ε₀ is 13.2, and 1/ε∞ − 1/ε₀, as a mean over directions, is 0.0246. The longitudinal polar modes that screen most lie between 8 and 30 meV. One mean stands for them only roughly.", "Electrons, at a point near k = (0.35, 1, −0.34): the conductivity mass is 0.25, and α uses ⟨√m⟩² = 0.26. Summed over the polar modes, α is 0.35, and with a mean phonon of 19 meV the length √(ħ/2mω) is 27.8 Å. The polaron is bound by 6.7 meV, and its mass is 0.27.", "Holes, at Γ: the conductivity mass is 0.30, and α uses ⟨√m⟩² = 0.40. Summed over the polar modes, α is 0.41, and with a mean phonon of 20 meV the length √(ħ/2mω) is 21.8 Å. The polaron is bound by 8.2 meV, and its mass is 0.34. With the band's anisotropy, the coupling adds to the polaron's mass, to first order, as α = 0.65 would in a round band. By direction and band, the masses run from about 0.11 to 1.6 or more, so one mass stands for them only roughly.", "Each band within 0.12 eV of an edge is calculated out to 0.4 Å⁻¹ from it, and interpolated smoothly between the calculated directions. The conductivity mass is from the carriers' mean squared speed in those bands, by Boltzmann's weights. Their kT is set to two fifths of the phonons' energy, so that a parabolic band's current would be carried at that energy.", "For the coupling and the range of masses, a band is taken as a parabola in each direction, which understates α and the polaron's mass where it flattens further out. Where it doesn't reach the phonons' energy, the parabola is fitted where it comes nearest to that, and is rough. In the coupling, a split-off band counts by its Boltzmann factor at 300 K, or is left out if it's over 0.04 eV away and flat in some direction. A polaron's mass is the conductivity mass times the factor that Feynman's whole solution gives for the ellipsoid that best fits its band.", "With so narrow a calculated gap, ε∞ and a light band's mass can be far off, and the polarons' values with them."]}, "run_times": {"this_property": ["r²SCAN+rVV10 finite-difference Γ-point phonons with their ground state (10 atoms, 80 k-points): 14 min on 16 vCPUs (AMD EPYC).", "r²SCAN DFPT permittivity and Born charges with their ground state (10 atoms, 80 k-points, 432-point k-mesh for the field's response in a reduced basis): 16 min on 16 vCPUs (Intel Xeon).", "r²SCAN DFPT permittivity and Born charges with their ground state (10 atoms, 288 k-points, 2,000-point k-mesh for the field's response in a reduced basis): 20 min on 32 vCPUs (Intel Xeon).", "r²SCAN+rVV10 single point with band energies, 2 runs (10 atoms, 80 k-points): 37 s (bands at 105 k-points) and 52 s (bands at 196 k-points) on 16 vCPUs (Intel Xeon).", "r²SCAN+rVV10 single point with band energies, 3 runs (10 atoms, 80 k-points): from 22 s (bands at 7 k-points) to 27 s (bands at 15 k-points) on 4 vCPUs (AMD EPYC), summing to 76 s.", "Together these used 19 vCPU-hours."]}}